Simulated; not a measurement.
{"title": "A matched pair for the selective deposition of Ru: Ru(EtCp)₂, with no inhibitor, on O-covered W and on SiOCH", "precursor": "Ru(EtCp)₂ [bis(ethylcyclopentadienyl)ruthenium]", "co-reactant": "H₂ [hydrogen]", "series": ["Selective deposition: Ru(EtCp)₂ [bis(ethylcyclopentadienyl)ruthenium], with no inhibitor, on two surfaces. The first is each member in turn, and the second is methylated amorphous SiO₂ (a model of SiOCH), with 2.8 Si–CH₃ and 1.4 OH per nm²"], "method": "Plane-wave PAW DFT, on periodic slabs. Learned potentials quenched any glass and proposed the poses and paths, and r²SCAN+rVV10 refined the lowest, so it gives the structures, bond lengths and charges. The other functionals' energies are single points on those structures, with hybrids only where the slab has a gap. A lower pose or path may exist, and only a few sorts of first reaction were searched.", "known_errors": "Such calculations failed our test of whether they predict a measured selectivity. A kinetic rule, which we fixed beforehand, turned their energies into a call of growth on one surface, on the other, or with no selectivity. It was right for 22 of 50 published cases (44%), where always saying “no selectivity” is right for 25. Of the 25 selective cases it got 6 and had 3 backwards, and it called 9 of the other 25 selective. Where all the functionals agreed it was right for 19 of 38. On 24 further cases it got 11, as does that same guess. This tests the slabs, the energies and that rule together, and says nothing of any one energy's accuracy. The simpler comparisons of rates that are given here weren't tested themselves, and neither they nor the methods' agreement should be read as a forecast of whether or where a film grows. Each surface is one small, ideal patch, which is taken to stay as it is. A rate is that of the most reactive site that was found, however scarce, so a face with few such sites can seem as reactive as one with many. Steps, grain boundaries, dirt, later reactions, the precursor's decomposition in the gas and the growth of nuclei are left out, so a ratio of first steps' rates isn't a film's selectivity. This method's transition states missed our check against measurements: r²SCAN+rVV10 put 18 of 19, mostly of small molecules on silicon and metals, lower against the gas than experiments do, and was off by 0.38 eV on average (76% of their mean size, or 3.7 decades in a rate at 250 °C), and rev-vdW-DF2 by 0.30 eV (59%). A second check judged r²SCAN+rVV10's mean errors by pass marks that we fixed beforehand. Its measurements are mostly of small molecules, and its desorptions mostly of weakly bound ones, near 200 K. The 55 free-energy barriers to desorption from metals were 22% off, mostly too high, which passes, but is no better than guessing one value for all (rev-vdW-DF2 was 30% off, mostly too low, and misses). Without Au and Ag r²SCAN+rVV10's error is 32%, which would miss. The 31 on bare oxides and graphite were 18% off, which passes (rev-vdW-DF2 was 29% off, and misses). The 20 prefactors of desorption were 1.5 decades off, mostly too high, which only just passes, but is no better than guessing one value for all. The 16 free-energy barriers to a first reaction on metals were 26% off, mostly too low, which misses (rev-vdW-DF2 was 26% off, mostly too low, and misses). The 14 free-energy barriers to a layer's decomposition on metals were 51% off, mostly too high, which misses, and is no better than guessing one value for all (rev-vdW-DF2 was 50% off, and misses). The worst was four times too high, in a perfect layer that left its fragments no free site, and 3 more layers gave no value. The 10 chances that a precursor reacts at a collision were 4.2 decades off, too high in 8, which misses, and is no better than guessing one value for all (rev-vdW-DF2 was 4.0 decades off, too high in 8, and misses). About half of those references are our estimates from the dose that saturates a face, whereas the calculation is for its best site. The 12 chances that H₂ or CH₄ reacts at a collision with a metal were 1.6 decades off, too high in 12, which passes (rev-vdW-DF2 was 1.0 decades off, too high in 10, and passes). The 43 full layers' densities were 27% off, which misses. On metals the outcome was right for 42 of 43 molecules that react on heating, and 18 of 27 that leave whole, which misses. Another 5 of its slowest cases hadn't ended. No rate was checked for a precursor of Mo, Ru or Hf, on a native oxide, or for any precursor on a layer. The SiOCH slab may not be in its lowest form. ", "definitions": "Energies are electronic ones, in eV, with no zero-point term. A binding energy, a top and a reaction energy count from the surface and the molecule apart, and are negative where they lie lower. A reaction's top is its highest saddle, or what stands in for one, and its products may lie higher still. Its barrier is that top above the whole molecule's bound state, as it's given. No barrier was searched between that state and the gas or a path's start, so the desorption barrier is taken as the binding's size. A reaction's values are those of the site where its path was followed, and its product may lie lower at another. A table of the fastest reaction's rates takes each method's own fastest at each temperature. A star marks what is bound to the surface, and ·H a molecule or ligand that has taken up a hydrogen.", "rates": {"about": "Rates are by transition-state theory, from each named method's energies on r²SCAN+rVV10's structures, with a value for each temperature. The spread is the range of the methods' logarithms. rev-vdW-DF2 and optB88-vdW are close kin, so their agreement shows little. Gases are ideal, with their translation, rigid rotation, symmetry number and spin. Calculated vibrations are r²SCAN+rVV10's harmonic ones, of the whole molecule and of the surface's light atoms that it engages. A small imaginary one counts as real, and any under 50 cm⁻¹ is raised to that. Estimated vibrations come from a rule of ours, which turns a gas's rigid motions into soft vibrations and is fitted to calculated ones, so their prefactors are only typical ones. On 919 calculated states, most of them outside that fit, it misses the free energy's thermal part by 12% on average (about 13-fold in a rate at 280 °C), and by far more with bulky ligands, so it's shifted to match a like calculated state where there is one. Every site is taken to cover 0.2 nm², to match the calculated one, to ignore its neighbours and to trap each molecule that strikes it while it's empty. Desorption follows from that by detailed balance. “At once” marks a constant over kT/h, about 10¹³ s⁻¹, where this theory fails and no spread is given. A reaction's rate is how fast an unreacted site is converted for good, if that were its only reaction. A product can fall back until its by-product leaves, or until a further step uses it up, which is assumed to take a second. Only the time that a site spends unreacted is counted, so a rate can exceed that step's. An H atom that splits off an arriving molecule on a metal is assumed not to return. The rate includes the wait for a molecule, so it can't exceed the collisions, and methods that all reach that limit may still differ on the barrier. Tunnelling, other conformers and a weakly bound molecule's free gliding are left out, so the spread isn't the whole error. These are single steps on an ideal face, and not rates of growth.", "celsius": [150, 250, 350], "pressures_Pa": {"precursor": 10, "co-reactant": 100}}, "surfaces": {"O-covered W": {"is": "W(110), with half a layer of O in threefold hollows (2×1)", "work_function_eV": {"r²SCAN+rVV10": 5.13}}, "SiOCH": {"is": "methylated amorphous SiO₂ (a model of SiOCH), with 2.8 Si–CH₃ and 1.4 OH per nm²", "note": "This is one patch of 1.5 nm² of one glass, whose sites differ from each other and from other patches'. It has strained small rings, and hollows about 5 Å deep. Its methyls are all on top, where a real low-k film also has them inside, and often pores.", "slab's_band_edges_from_the_vacuum_eV": {"r²SCAN+rVV10": {"highest_filled": -7.73, "lowest_empty": -1.43}, "HSE06-D3(BJ)": {"highest_filled": -8.57, "lowest_empty": -1.24}}}}, "precursor_on_the_clean_surfaces": {"O-covered W": {"cell": "1.13 nm², 72 atoms before the gas, 3×3 k-points and 540 eV", "whole_molecule": {"held_by": "no bond or hydrogen bond, going by distances", "shortest_distances_Å": {"its H to the face's W": 2.67}, "bader_charge_of_the_bound_molecule_e": 0.07, "binding_energy_eV": {"r²SCAN+rVV10": -1.05, "rev-vdW-DF2": -0.85, "optB88-vdW": -1.07, "spread": "0.22 eV (21%)"}, "vibrations": "calculated", "desorption": {"log10_prefactor_per_second_at_250_C": 17.2, "log10_rate_constant_per_second": {"r²SCAN+rVV10": [5.8, 8.0, 9.4], "rev-vdW-DF2": [8.1, 9.9, 11.0], "optB88-vdW": [5.4, 7.7, 9.2], "spread": [2.7, 2.2, 1.8]}}}, "fastest_reaction_by_r²SCAN+rVV10_at_250_C": {"equation": "Ru(EtCp)₂ → C₁₄H₁₇Ru* + H*, by C–H scission, on the face's metal atoms", "doubts": ["Some of these results are doubtful; see the notes after them."], "sort": "scission of one of its C–H bonds on the face's metal atoms", "lengths_at_its_top_Å": {"C–H, parting": 1.47}, "bader_charge_of_the_gas's_atoms_at_its_end_e": -0.69, "barrier_eV": {"r²SCAN+rVV10": 0.55, "rev-vdW-DF2": 0.59, "optB88-vdW": 0.67, "spread": "0.12 eV (22%)"}, "top_eV": {"r²SCAN+rVV10": -0.49, "rev-vdW-DF2": -0.26, "optB88-vdW": -0.4, "spread": "0.23 eV (47%)"}, "reaction_energy_eV": {"r²SCAN+rVV10": -1.48, "rev-vdW-DF2": -1.13, "optB88-vdW": -1.26, "spread": "0.35 eV (24%)"}, "vibrations": "calculated", "log10_prefactor_per_second_at_250_C": 12.4, "notes_on_the_results": {"doubts": ["By r²SCAN+rVV10 at 250 °C its H could return within a second, so its rate holds only if that H is carried off."]}}, "log10_rate_of_the_fastest_reaction_per_site_per_second": {"r²SCAN+rVV10": [4.2, 3.9, 3.4], "rev-vdW-DF2": [2.8, 2.1, 1.6], "optB88-vdW": [4.0, 3.4, 2.8], "spread": [1.4, 1.8, 1.8]}, "other_reactions": [{"equation": "Ru(EtCp)₂ → C₁₄H₁₇Ru* + H*, by C–H scission, with the H going to the face's O", "r²SCAN+rVV10": {"top_eV": -0.58, "reaction_energy_eV": -0.87}, "notes_on_the_results": {"doubts": ["At 250 °C its product mostly falls back."]}}, {"equation": "Ru(EtCp)₂ → Ru(EtCp)* + EtCp*", "doubts": ["Some of these results are doubtful; see the notes after them."], "r²SCAN+rVV10": {"top_eV": 0.23, "reaction_energy_eV": -1.91}, "notes_on_the_results": {"doubts": ["One of its bonds parts where no saddle was located, so its saddle is that of another stage.", "Its reaction energy is that of a lower form of the product, to which no way was calculated."]}}]}, "SiOCH": {"cell": "1.45 nm², 109 atoms before the gas, 1×1 k-points and 540 eV", "whole_molecule": {"held_by": "no bond or hydrogen bond, going by distances", "shortest_distances_Å": {"its C to the face's H": 2.1}, "bader_charge_of_the_bound_molecule_e": 0.03, "binding_energy_eV": {"r²SCAN+rVV10": -0.84, "rev-vdW-DF2": -0.77, "optB88-vdW": -1.1, "HSE06-D3(BJ)": -0.97, "ωB97M-V": -0.9, "spread": "0.33 eV (39%)"}, "vibrations": "calculated", "desorption": {"log10_prefactor_per_second_at_250_C": 17.3, "log10_rate_constant_per_second": {"r²SCAN+rVV10": [8.6, 10.3, 11.4], "rev-vdW-DF2": [9.3, 10.9, 11.9], "optB88-vdW": [5.5, 7.8, 9.3], "HSE06-D3(BJ)": [7.0, 9.0, 10.3], "ωB97M-V": [7.8, 9.6, 10.8], "spread": [3.8, 3.1, 2.6]}}}, "fastest_reaction_by_r²SCAN+rVV10_at_250_C": {"equation": "O–H* + Ru(EtCp)₂ → O–Ru(EtCp)* + EtCpH", "doubts": ["Some of these results are doubtful; see the notes after them."], "sort": "exchange of its EtCp with the face's O–H", "lengths_at_its_top_Å": {"O–H, parting": 1.24, "H–C, forming": 1.35, "Ru–O, forming": 2.17}, "barrier_eV": {"r²SCAN+rVV10": 2.02, "rev-vdW-DF2": 1.98, "optB88-vdW": 1.91, "HSE06-D3(BJ)": 2.21, "ωB97M-V": 2.35, "spread": "0.44 eV (22%)"}, "top_eV": {"r²SCAN+rVV10": 1.18, "rev-vdW-DF2": 1.2, "optB88-vdW": 0.81, "HSE06-D3(BJ)": 1.24, "ωB97M-V": 1.44, "spread": "0.63 eV (53%)"}, "reaction_energy_with_the_by_product_in_the_gas_eV": {"r²SCAN+rVV10": 1.98, "rev-vdW-DF2": 1.89, "optB88-vdW": 1.57, "HSE06-D3(BJ)": 1.96, "ωB97M-V": 2.02, "spread": "0.45 eV (23%)"}, "desorption_barrier_of_the_by_product_eV": {"r²SCAN+rVV10": 1.73, "rev-vdW-DF2": 1.62, "optB88-vdW": 1.71, "HSE06-D3(BJ)": 1.57, "ωB97M-V": 1.57, "spread": "0.16 eV (9%)"}, "vibrations": "calculated", "log10_prefactor_per_second_at_250_C": 12.2, "notes_on_the_results": {"doubts": ["A stretch of its way has no located saddle, and a higher one may lie there."]}}, "log10_rate_of_the_fastest_reaction_per_site_per_second": {"r²SCAN+rVV10": [-18.6, -14.5, -11.5], "rev-vdW-DF2": [-17.8, -13.6, -10.9], "optB88-vdW": [-13.9, -10.6, -8.3], "HSE06-D3(BJ)": [-18.7, -14.3, -11.4], "ωB97M-V": [-19.5, -15.1, -12.5], "spread": [5.6, 4.5, 4.2]}}}, "co_reactant_on_the_clean_surface": {"O-covered W": {"cell": "1.13 nm², 72 atoms before the gas, 3×3 k-points and 540 eV", "whole_molecule": {"held_by": "no bond or hydrogen bond, going by distances", "shortest_distances_Å": {"its H to the face's W": 3.4}, "bader_charge_of_the_bound_molecule_e": 0.0, "binding_energy_eV": {"r²SCAN+rVV10": -0.06, "rev-vdW-DF2": -0.06, "optB88-vdW": -0.07, "spread": "0.01 eV"}, "vibrations": "calculated", "desorption": {"log10_prefactor_per_second_at_250_C": 11.5, "log10_rate_constant_per_second": {"r²SCAN+rVV10": [11.8, 11.7, 11.7], "rev-vdW-DF2": [11.8, 11.8, 11.7], "optB88-vdW": [11.6, 11.6, 11.6], "spread": [0.2, 0.2, 0.1]}}}, "fastest_reaction_by_r²SCAN+rVV10_at_250_C": {"equation": "H₂ → H* + H*", "doubts": ["Some of these results are doubtful; see the notes after them."], "sort": "a reaction in which its H–H bond parts", "lengths_at_its_top_Å": {"H–H, parting": 0.76}, "bader_charge_of_the_gas's_atoms_at_its_end_e": -0.85, "barrier_eV": {"r²SCAN+rVV10": 0.07, "rev-vdW-DF2": 0.11, "optB88-vdW": 0.13, "spread": "0.06 eV"}, "top_eV": {"r²SCAN+rVV10": 0.01, "rev-vdW-DF2": 0.06, "optB88-vdW": 0.05, "spread": "0.05 eV"}, "reaction_energy_eV": {"r²SCAN+rVV10": -1.09, "rev-vdW-DF2": -0.88, "optB88-vdW": -0.78, "spread": "0.31 eV (28%)"}, "vibrations": "calculated and estimated", "log10_prefactor_per_second_at_250_C": 10.4, "notes_on_the_results": {"doubts": ["By r²SCAN+rVV10 at 250 °C its H could return within a second, so its rate holds only if that H is carried off.", "Its saddle is very loose, or another motion's."]}}, "log10_rate_of_the_fastest_reaction_per_site_per_second": {"r²SCAN+rVV10": [4.2, 4.3, 4.4], "rev-vdW-DF2": [3.6, 3.8, 4.0], "optB88-vdW": [3.6, 3.9, 4.0], "spread": [0.6, 0.5, 0.4]}, "other_reactions": [{"equation": "H₂ → H* + H*, on the face's metal atoms", "r²SCAN+rVV10": {"top_eV": 0.0, "reaction_energy_eV": -1.1}}, {"equation": "H₂ → H* + H*, with one H going to the face's O", "doubts": ["Some of these results are doubtful; see the notes after them."], "r²SCAN+rVV10": {"top_eV": 0.83, "reaction_energy_eV": -0.19}, "notes_on_the_results": {"doubts": ["At 250 °C its product mostly falls back.", "Another proposed path, which might be lower, came to nothing in DFT."]}}]}}, "co_reactant_on_what_the_precursor_leaves_at_250_C": {"SiOCH": {"the_fragment": "It's the product of O–H* + Ru(EtCp)₂ → O–Ru(EtCp)* + EtCpH. The fragment is taken as given. By r²SCAN+rVV10 at 250 °C and 10 Pa it forms at 10^-14.5 s⁻¹ for each site. That first reaction has doubts of its own. An atom that is called the face's may be the fragment's.", "cell": "1.45 nm², 125 atoms before the gas, 1×1 k-points and 540 eV", "whole_molecule": {"held_by": "2 bonds between its H and the face's Ru", "shortest_distances_Å": {"its H to the face's Ru": 1.72}, "its_most_stretched_bond": "H–H, by 15%", "bader_charge_of_the_bound_molecule_e": -0.03, "binding_energy_eV": {"r²SCAN+rVV10": -0.53, "rev-vdW-DF2": -0.43, "optB88-vdW": -0.41, "HSE06-D3(BJ)": -0.53, "ωB97M-V": -0.49, "spread": "0.12 eV (23%)"}, "vibrations": "calculated", "desorption": {"log10_prefactor_per_second_at_250_C": 15.3, "log10_rate_constant_per_second": {"r²SCAN+rVV10": [10.1, 11.1, 11.8], "rev-vdW-DF2": [11.3, 12.1, 12.6], "optB88-vdW": [11.5, 12.2, 12.7], "HSE06-D3(BJ)": [10.1, 11.1, 11.8], "ωB97M-V": [10.6, 11.5, 12.1], "spread": [1.4, 1.1, 0.9]}}}, "fastest_reaction_by_r²SCAN+rVV10_at_250_C": {"equation": "Ru(EtCp)* + H₂ → RuH* + EtCpH", "doubts": ["Some of these results are doubtful; see the notes after them."], "sort": "transfer of its hydrogen to the fragment's EtCp", "lengths_at_its_top_Å": {"H–H, parting": 2.02, "H–C, forming": 1.5, "Ru–H, forming": 1.54}, "reaction_energy_with_the_by_product_in_the_gas_eV": {"r²SCAN+rVV10": 3.14, "rev-vdW-DF2": 3.48, "optB88-vdW": 3.49, "HSE06-D3(BJ)": 3.05, "ωB97M-V": 3.08, "spread": "0.44 eV (14%)"}, "the_same_with_the_product_settled_to_a_lower_form_which_the_rates_do_not_use_eV": {"r²SCAN+rVV10": 3.03, "rev-vdW-DF2": 3.35, "optB88-vdW": 3.36, "HSE06-D3(BJ)": 2.93, "ωB97M-V": 2.91, "spread": "0.45 eV (15%)"}, "desorption_barrier_of_the_by_product_eV": {"r²SCAN+rVV10": 3.23, "rev-vdW-DF2": 3.51, "optB88-vdW": 3.51, "HSE06-D3(BJ)": 3.06, "ωB97M-V": 2.91, "spread": "0.60 eV (19%)"}, "vibrations": "calculated", "log10_prefactor_per_second_at_250_C": 13.3, "notes_on_the_results": {"doubts": ["By r²SCAN+rVV10 at 250 °C its product mostly falls back, so its rate rests on the assumed further step, and would be higher if that is quicker.", "Another proposed path, which might be lower, came to nothing in DFT.", "The total spin changes on its way, and that crossing wasn't calculated."]}}, "other_reactions": [{"equation": "Ru(EtCp)* + H₂ → RuH(EtCp)* + H*, with that H on an atom that held the fragment", "doubts": ["Some of these results are doubtful; see the notes after them."], "r²SCAN+rVV10": {"reaction_energy_eV": 0.22}, "notes_on_the_results": {"doubts": ["At 250 °C its product mostly falls back.", "Its reaction energy is that of a lower form of the product, to which no way was calculated."]}}]}}, "comparison": {"about": "These are calculated steps on ideal slabs, and no forecast of whether or where a film grows, even where the methods agree. A rule that we built on such steps called 22 of 50 published cases of selective deposition rightly (44%), where always saying “no selectivity” gets 25. What follows comes from the same states as the rates above. The precursor's uptake is how often an empty site gains it for at least a second. Where the bound molecule stays that long, every collision is assumed to count, less any that a calculated saddle before that state turns back. Otherwise it's the collisions times the chance of its likeliest reaction that leaves its central atom there. It has a range where a product can fall back or carry that atom off, or where the whole molecule, if it ignored its neighbours, would fill most sites but leaves within a second, as the further step that uses that state up takes a second or no time. Where r²SCAN+rVV10 has a by-product leave within that second, its calculated exit is the further step, and gives no range.", "log10_of_the_precursor's_uptake_on_O-covered W_over_that_on_SiOCH": {"r²SCAN+rVV10": ["18.8 to 22.8", 18.4, 15.0], "rev-vdW-DF2": ["17.7 to 21.9", "15.7 to 17.1", "12.6 to 13.8"], "optB88-vdW": ["14.3 to 17.9", 14.0, "11.1 to 12.1"], "spread": [4.9, 4.4, 3.9]}, "at_250_C": "By r²SCAN+rVV10, on O-covered W the precursor is taken up by reacting (Ru(EtCp)₂ → C₁₄H₁₇Ru* + H*, by C–H scission, on the face's metal atoms), at about 10^4 s⁻¹. On O-covered W that holds only if the H that it loses doesn't return. On SiOCH the precursor is taken up by reacting (O–H* + Ru(EtCp)₂ → O–Ru(EtCp)* + EtCpH), at under 10^-10 s⁻¹. On SiOCH part of that reaction's way has no calculated top, so the rate may be too high. Its calculated uptake is at least tenfold faster on O-covered W by all 3 methods."}, "run_times": {"about": "Measured hours of all the calculations that this pair draws on, most of which other records share. A card is a GPU.", "programs": ["dft", "dft", "PET-MAD-S 1.6.0", "dft-python", "simple-dftd3 1.7"], "r²SCAN+rVV10": {"core_hours": 1445.06, "card_hours": 0.04}, "rev-vdW-DF2": {"core_hours": 72.24}, "optB88-vdW": {"core_hours": 75.43}, "HSE06-D3(BJ)": {"core_hours": 10.07, "card_hours": 0.12}, "ωB97M-V": {"core_hours": 32.08, "card_hours": 0.28}, "searches, and other runs": {"core_hours": 267.84, "card_hours": 0.11}}}